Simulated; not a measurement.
{"formula": "NpI2Br", "space_group": "C2/m", "property": "effective masses", "method": {"name": "r²SCAN+rVV10 without spin–orbit coupling or phonons, as the bare bands' conductivity masses, averaged over each edge's carriers at 300 K", "program": "The DFT code and BoltzTraP2 26.3.1", "known_error": "We have no test on magnets or on bands as narrow as its electrons', whose masses depend strongly on the functional, and whose real carriers often hop as small polarons."}, "notes": ["A carrier's mass is the harmonic mean over directions.", "The distance to the next band is the least at one k-point, among the states within 0.1 eV of the edge.", "A density-of-states mass is that of one band with both spins which would hold as many carriers.", "The moments are held in their order, which a real crystal may have lost at 300 K. Another order, even of nearly the same energy, can halve or double a heavy mass.", "In reality an actinide's 5f bands are much changed by spin–orbit coupling and by correlation, which are left out, so the figures for any edge that is made of them are only a rough guide.", "Coordinates of k are in the reciprocal axes of the conventional cell.", "The remaining notes are on the crystal's structure and ground state.", "A partly filled 5f shell has several states in r²SCAN, and a calculation can end in one that is up to 0.1 eV per atom above the lowest, with another gap and another ranking of the magnetic orders.", "The ground state's moments on neptunium are the spins alone, without the orbital moments that spin–orbit coupling brings. The real moments on neptunium, and their order, may be quite different, or they may vanish.", "r²SCAN puts the filled 5f levels of neptunium too high and the empty ones too low, so the real gap may be much wider than r²SCAN's, as it was by 1.5 to 2 eV in our tests of three dioxides.", "With spin–orbit coupling a gap in r²SCAN+rVV10 is usually too narrow, so it needn't be nearer the real one than the gap without.", "r²SCAN+rVV10 can choose the wrong magnetic order, or give one to a crystal that really has none."], "caution": "Some of these results are doubtful; see the notes after them.", "values": {"electron_mass_mₑ": 9.4, "electron_masses_by_direction_mₑ": {"at 11° from c": 6.3, "at 11° from the normal to the bc plane": 8.9, "along b": 20}, "electron_mass_within_layers_mₑ": 7.4, "electron_density_of_states_mass_mₑ": 7.3, "effective_density_of_conduction_states_at_300_K_per_cm3": 5e+20, "conduction_bottom_at": "zone-boundary point k = (0, 1, 0)", "distance_to_the_next_conduction_band_of_its_spin_eV": 0.0, "distance_to_the_conduction_bottom_of_the_other_spin_eV": 0.64, "hole_mass_mₑ": 1.5, "hole_masses_by_direction_mₑ": {"at 6° from c": 0.71, "at 6° from the normal to the bc plane": 2.8, "along b": 3.7}, "hole_mass_within_layers_mₑ": 1.1, "hole_density_of_states_mass_mₑ": 1.1, "effective_density_of_valence_states_at_300_K_per_cm3": 2.8e+19, "valence_top_at": "Γ", "distance_to_the_next_valence_band_of_its_spin_eV": 0.1, "distance_to_the_valence_top_of_the_other_spin_eV": 1.38}, "structure": {"cell": {"a": 7.254, "b": 12.9, "c": 4.515, "beta": 127.38}, "sites": [["Np", "2a", 0, 0, 0], ["I", "4h", 0, 0.1664, 0.5], ["Br", "2d", 0, 0.5, 0.5]], "relaxed_in": "r²SCAN+rVV10", "starting_structure": "a calculated one from the Alexandria database"}, "ground_state": {"method": "r²SCAN+rVV10", "program": "dft", "energy_above_hull_meV_per_atom": 82, "magnetic_order": "ferromagnetic", "kind_of_order_is_decided_in_this_method": false}, "notes_on_the_results": {"notes": ["A check of the slopes at some points suggests that the interpolation makes the electrons about 12% too heavy.", "The remaining notes are on the crystal's structure and ground state.", "The crystal's relaxation began in space group P-1 with 4 atoms in the primitive cell, and ended within 0.03 Å of the higher symmetry of space group C2/m.", "The magnetic order is undecided, since the lowest states are too close to rank with confidence.", "The gap depends on the order: in r²SCAN+rVV10 and on the same k-points, another state, with opposed spins and no net moment, has a gap that is 0.11 eV wider."]}, "run_times": {"this_property": ["r²SCAN+rVV10 single point with band energies, 5 runs (4 atoms, 288 k-points, spin-polarised): from 4.6 min (bands at 302 k-points) to 6.0 min (bands at 320 k-points) on 16 vCPUs (Intel Xeon), summing to 27 min.", "BoltzTraP2, band interpolation and Boltzmann transport (4 atoms, 7 bands, 701 irreducible k-points): 18 s on 4 vCPUs (AMD EPYC).", "Together these used 7.1 vCPU-hours."]}}